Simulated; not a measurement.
{"material": "amorphous SiO₂/largely crystalline HfO₂ with an oxide layer of Ce, at 3.6×10¹⁴ cations/cm²", "family": "thinner and thicker dipole layers between amorphous silica and largely crystalline hafnia", "design": {"dopant": "Ce", "codopant": null, "share": 50, "cations": 4}, "added_cations_1e14_per_cm2": {"Ce": 3.63}, "method": "Learned potentials made this structure. NEP89 quenched the two films, and PET-MAD relaxed them, and then, with every mass set to 25 u, melted the middle of the stack at 5000 K, held it at 3200 K for 4.5 ps, cooled it to 1400 K in 9 ps and then to 100 K, and relaxed it. r²SCAN at 500 eV (PAW, Γ point, dipole correction) then relaxed it for up to 12 steps, towards 0.12 eV/Å. Atoms tagged 0 stayed where the potentials put them, and those tagged 2 moved as one body. The undoped stacks' and crystalline oxides' values were calculated beforehand in the DFT code, with the same PAW files. A threshold shift is the vacuum step of a blank, which is the same stack with a layer of HfO₂, less this stack's. The blank's layer has as many cations as this one. What HSE06 adds to the blank is taken from a blank with eight. No cell was tested for whether bonds still join the silica to the hafnia.", "check_against_measurements": "At this dose the method failed its check. With La, Al and Y, mean shifts from the blank were 0.165 V off, where predicting no shift gives 0.166, though the three came out in the measured order. From the stack with no layer, which wasn't the check's zero, they were 0.05 V off. The measured values were interpolated or scaled from other doses, and the other elements and quantities are unchecked at this one. No measured shift was compared for Ce.", "limits": "There is no silicon channel, gate metal or fixed charge, and the layer was put at the interface by hand. The potentials have no explicit long-range electrostatics. PET-MAD's energies favour large dipoles more than r²SCAN's do, so it probably exaggerates differences between layers. The slab's free faces can set its gap. The melt's height is fixed by an assumed volume for each oxide, which the added thickness mostly repeats.", "note": "This is one small glass. Its step scatters from glass to glass by 0.6 to 1.2 V, depending on the layer, so only the mean of many is a prediction. A state's shares are as the DFT code divides it among the atoms, and another division would give other shares.", "zero_of_the_shifts": "The blank only adds HfO₂ to HfO₂, which should shift nothing, yet its vacuum step lies 0.21 ± 0.05 V from that of the stack with no layer, for an unknown cause. So the zero of these shifts is unsure by about that much, and those from the blank were mostly more negative than the measured ones.", "threshold_shift_of_all_cells_V": {"mean": -0.343, "standard_error": 0.061, "cells": 125, "mean_from_the_stack_with_no_layer": -0.133}, "r2SCAN": {"vacuum_step_hafnia_less_silica_eV": -1.648, "slab_gap_eV": 1.695, "highest_filled_state_shares": {"O": 0.95, "Si": 0.0, "Hf": 0.04, "Ce": 0.01}, "lowest_empty_state_shares": {"O": 0.03, "Si": 0.0, "Hf": 0.0, "Ce": 0.97}, "threshold_shift_V": -0.827, "largest_force_left_eV_per_angstrom": 0.779, "dopants": {"Ce": {"effective_coordination_number": 4.6, "oxygen_bond_angstrom": 2.207, "share_of_its_oxygens_on_Si": 0.5, "share_of_its_oxygens_on_Hf": 0.56}}, "Si_O_Si_bridges": 42, "oxygens_on_one_Si": 12, "O_O_bonds": 0}, "structure_from_the_learned_potentials": {"cell_angstrom": [10.5, 10.5, 28.0], "elements": "O O O O O O Si Si Si O O O Si O Si Si Si Si O O O O O Si O O O Si O O Si O O O Si O O O Si O O Si O O O O O Si Si O Si O O O O O Si O O Si O Si O Si Si Si O O Si O O O O Hf Hf O Hf Hf O O Hf O O O Hf O O O O O O O Hf O Hf O O O O O Hf Hf O O O Hf Hf Hf O Hf O Hf O O O Hf O Hf O O O O O Hf O O O O O Hf O O Hf O Hf O O O Hf O O Hf Hf O O Ce O O O O Ce O Ce Ce O O", "tags": "110011000000110100011000011101011011011011000001000010111000010101010111122221121222212121222121212221222112111121121212212111122212111111112212111111111111", "positions_angstrom": [[4.079, 7.899, 10.508], [3.646, 5.48, 10.768], [2.245, 6.961, 5.973], [9.739, 0.756, 5.187], [0.146, 2.365, 10.948], [6.861, 9.916, 10.246], [4.377, 3.445, 6.755], [8.325, 4.834, 6.535], [2.793, 5.748, 6.902], [3.972, 4.904, 6.122], [1.731, 2.239, 8.825], [9.006, 8.667, 5.514], [3.784, 0.507, 11.644], [7.212, 4.916, 12.673], [6.05, 4.673, 8.763], [7.775, 10.138, 11.542], [5.438, 9.182, 6.591], [8.047, 7.608, 6.312], [8.058, 1.578, 6.958], [2.282, 0.807, 11.137], [6.107, 7.624, 12.356], [2.16, 9.079, 7.724], [0.265, 2.458, 6.763], [9.608, 6.411, 8.546], [4.755, 3.789, 8.315], [7.036, 4.038, 9.889], [3.688, 7.171, 13.232], [0.015, 9.215, 11.493], [3.973, 8.956, 5.916], [1.306, 5.415, 11.988], [6.451, 1.424, 6.835], [9.471, 2.62, 13.237], [8.686, 5.161, 15.097], [10.213, 9.863, 7.394], [0.549, 6.523, 12.937], [2.578, 3.294, 11.07], [1.187, 9.284, 5.316], [5.637, 6.15, 9.261], [4.43, 7.102, 14.721], [9.506, 5.06, 7.648], [9.41, 6.002, 10.066], [2.75, 4.689, 11.845], [5.422, 9.258, 8.234], [1.712, 4.614, 7.374], [3.032, 2.526, 6.641], [6.487, 8.022, 6.185], [5.645, 2.652, 6.123], [4.12, 6.522, 9.638], [9.346, 2.083, 6.097], [3.34, 6.514, 8.214], [2.411, 8.58, 6.188], [6.914, 4.845, 7.382], [9.446, 6.242, 12.776], [8.411, 7.38, 7.92], [0.505, 9.397, 9.926], [8.901, 8.963, 11.516], [1.684, 2.157, 10.435], [0.404, 7.352, 8.317], [8.251, 6.157, 5.598], [1.647, 2.975, 7.396], [6.047, 0.08, 6.032], [4.565, 7.926, 12.069], [5.942, 1.275, 8.368], [9.832, 1.52, 12.104], [10.173, 9.781, 5.773], [5.705, 10.462, 9.277], [8.738, 3.546, 5.614], [4.55, 0.48, 10.251], [0.667, 8.96, 8.338], [7.069, 10.234, 12.995], [4.125, 9.538, 12.408], [4.368, 1.36, 12.895], [5.532, 6.989, 18.51], [2.013, 4.415, 21.281], [9.01, 4.409, 21.287], [0.261, 0.274, 20.989], [0.266, 6.999, 22.382], [9.167, 0.259, 17.451], [7.224, 9.883, 17.274], [7.264, 5.524, 21.002], [8.443, 3.083, 15.025], [7.264, 0.275, 20.996], [5.515, 5.855, 22.813], [0.245, 2.995, 20.798], [3.762, 1.746, 22.382], [9.083, 9.412, 19.114], [2.011, 0.606, 22.799], [8.888, 6.904, 18.87], [5.51, 3.043, 22.766], [0.622, 1.375, 17.697], [2.021, 8.299, 22.745], [3.78, 8.248, 20.794], [0.257, 1.747, 22.381], [1.925, 9.416, 19.202], [3.771, 7.001, 22.382], [1.086, 6.274, 14.438], [9.017, 8.296, 22.759], [0.121, 0.119, 12.384], [2.017, 5.859, 22.805], [2.005, 3.045, 22.748], [5.516, 9.66, 21.278], [0.161, 7.945, 18.632], [9.013, 0.601, 22.807], [3.766, 0.275, 20.987], [5.521, 8.297, 22.757], [7.25, 3.107, 18.713], [5.301, 0.154, 17.455], [5.516, 4.41, 21.29], [2.077, 6.923, 18.456], [3.898, 3.162, 18.518], [3.684, 3.852, 16.624], [8.822, 5.587, 17.186], [5.508, 0.6, 22.805], [0.019, 4.128, 16.928], [2.014, 3.885, 19.041], [7.26, 1.747, 22.389], [6.64, 2.794, 14.359], [9.012, 9.66, 21.28], [5.768, 1.866, 18.286], [9.019, 5.853, 22.811], [3.77, 2.996, 20.801], [7.612, 7.108, 16.66], [3.768, 5.523, 20.997], [2.001, 10.417, 17.568], [10.498, 6.745, 16.955], [5.524, 4.213, 19.184], [7.626, 3.823, 16.907], [9.004, 3.044, 22.765], [7.258, 2.994, 20.804], [2.014, 9.664, 21.274], [8.873, 1.362, 15.846], [0.262, 5.521, 20.996], [5.393, 10.344, 13.978], [5.251, 8.53, 14.839], [0.128, 3.068, 18.625], [8.998, 4.319, 19.124], [5.051, 0.913, 15.584], [5.438, 9.461, 19.157], [7.233, 8.088, 18.468], [5.486, 5.838, 14.71], [0.26, 8.246, 20.796], [7.268, 7.0, 22.388], [3.853, 7.909, 18.685], [7.27, 8.245, 20.799], [0.254, 9.392, 17.105], [4.751, 3.465, 14.677], [3.437, 4.326, 13.264], [8.828, 1.774, 18.719], [3.694, 9.31, 17.17], [8.458, 1.11, 11.34], [7.497, 6.596, 13.963], [0.792, 8.029, 12.271], [1.738, 5.647, 16.41], [8.601, 4.492, 11.299], [3.395, 1.273, 18.031], [3.423, 6.897, 15.954]]}, "structure_after_r2SCAN": {"cell_angstrom": [10.5, 10.5, 28.0], "elements": "O O O O O O Si Si Si O O O Si O Si Si Si Si O O O O O Si O O O Si O O Si O O O Si O O O Si O O Si O O O O O Si Si O Si O O O O O Si O O Si O Si O Si Si Si O O Si O O O O Hf Hf O Hf Hf O O Hf O O O Hf O O O O O O O Hf O Hf O O O O O Hf Hf O O O Hf Hf Hf O Hf O Hf O O O Hf O Hf O O O O O Hf O O O O O Hf O O Hf O Hf O O O Hf O O Hf Hf O O Ce O O O O Ce O Ce Ce O O", "tags": "110011000000110100011000011101011011011011000001000010111000010101010111122221121222212121222121212221222112111121121212212111122212111111112212111111111111", "positions_angstrom": [[3.836, 7.927, 10.423], [3.671, 5.499, 10.844], [2.245, 6.961, 5.973], [9.739, 0.756, 5.187], [-0.181, 2.464, 10.67], [6.342, 10.103, 10.502], [4.377, 3.445, 6.755], [8.325, 4.834, 6.535], [2.793, 5.748, 6.902], [3.972, 4.904, 6.122], [1.731, 2.239, 8.825], [9.006, 8.667, 5.514], [3.524, 0.616, 11.34], [6.741, 5.742, 12.224], [6.05, 4.673, 8.763], [7.559, 10.293, 11.53], [5.438, 9.182, 6.591], [8.047, 7.608, 6.312], [8.058, 1.578, 6.958], [2.02, 1.122, 11.203], [5.611, 8.261, 12.47], [2.16, 9.079, 7.724], [0.265, 2.458, 6.763], [9.608, 6.411, 8.546], [4.755, 3.789, 8.315], [6.996, 4.021, 9.888], [3.264, 7.34, 13.192], [-0.195, 9.428, 11.385], [3.973, 8.956, 5.916], [1.205, 5.818, 11.923], [6.451, 1.424, 6.835], [9.308, 2.869, 13.006], [8.028, 5.32, 14.699], [10.213, 9.863, 7.394], [0.307, 6.806, 12.844], [2.077, 3.639, 10.994], [1.187, 9.284, 5.316], [5.61, 6.151, 9.283], [4.008, 7.328, 14.684], [9.506, 5.06, 7.648], [9.343, 6.049, 10.067], [2.539, 4.902, 11.842], [5.422, 9.258, 8.234], [1.712, 4.614, 7.374], [3.032, 2.526, 6.641], [6.487, 8.022, 6.185], [5.645, 2.652, 6.123], [4.081, 6.51, 9.649], [9.346, 2.083, 6.097], [3.34, 6.514, 8.214], [2.411, 8.58, 6.188], [6.914, 4.845, 7.382], [9.218, 6.523, 12.704], [8.411, 7.38, 7.92], [0.464, 9.488, 9.889], [8.692, 9.159, 11.264], [1.41, 2.367, 10.38], [0.404, 7.352, 8.317], [8.251, 6.157, 5.598], [1.647, 2.975, 7.396], [6.047, 0.08, 6.032], [4.061, 8.155, 12.012], [5.942, 1.275, 8.368], [9.554, 1.718, 11.89], [10.173, 9.781, 5.773], [5.45, 10.511, 9.232], [8.738, 3.546, 5.614], [4.01, 0.367, 9.843], [0.667, 8.96, 8.338], [7.105, 10.292, 13.088], [3.504, 9.708, 12.26], [4.554, 1.401, 12.309], [4.878, 6.991, 17.975], [1.182, 4.442, 20.7], [8.18, 4.436, 20.706], [-0.569, 0.301, 20.408], [-0.564, 7.026, 21.801], [8.374, 0.23, 16.893], [6.457, 9.964, 16.777], [6.434, 5.551, 20.421], [8.182, 3.194, 14.717], [6.434, 0.302, 20.415], [4.685, 5.882, 22.232], [-0.585, 3.023, 20.217], [2.932, 1.773, 21.801], [8.305, 9.428, 18.568], [1.181, 0.633, 22.218], [8.071, 6.936, 18.404], [4.679, 3.07, 22.185], [-0.214, 1.293, 17.261], [1.191, 8.326, 22.164], [2.95, 8.275, 20.213], [-0.573, 1.774, 21.8], [1.084, 9.458, 18.614], [2.941, 7.028, 21.8], [0.751, 6.521, 14.373], [8.186, 8.323, 22.178], [-0.166, 0.338, 12.263], [1.187, 5.886, 22.224], [1.174, 3.072, 22.167], [4.686, 9.688, 20.696], [-0.613, 7.93, 18.12], [8.182, 0.628, 22.226], [2.935, 0.302, 20.406], [4.691, 8.324, 22.176], [6.373, 3.073, 18.145], [4.477, 0.167, 16.809], [4.685, 4.437, 20.709], [1.369, 6.921, 18.035], [3.085, 3.076, 18.015], [3.063, 4.041, 16.266], [8.023, 5.611, 16.752], [4.677, 0.628, 22.224], [-1.008, 3.85, 16.261], [1.153, 3.892, 18.377], [6.43, 1.774, 21.808], [6.472, 3.209, 13.62], [8.182, 9.687, 20.699], [4.882, 1.786, 17.89], [8.189, 5.88, 22.23], [2.94, 3.023, 20.22], [7.085, 7.334, 16.127], [2.938, 5.55, 20.416], [1.15, 10.383, 16.943], [9.834, 6.454, 16.707], [4.7, 4.2, 18.622], [6.629, 3.881, 16.315], [8.173, 3.071, 22.184], [6.428, 3.021, 20.223], [1.184, 9.692, 20.693], [8.164, 1.332, 15.284], [-0.568, 5.548, 20.415], [5.199, 10.409, 13.58], [4.698, 8.824, 14.859], [-0.744, 3.006, 18.069], [8.142, 4.312, 18.535], [4.803, 1.154, 15.054], [4.627, 9.464, 18.55], [6.488, 8.205, 17.985], [5.128, 6.137, 14.576], [-0.57, 8.273, 20.215], [6.438, 7.028, 21.807], [3.169, 7.901, 18.029], [6.44, 8.272, 20.218], [-0.565, 9.292, 16.511], [4.762, 3.827, 14.571], [3.143, 4.418, 13.265], [7.967, 1.775, 18.123], [2.869, 9.373, 16.617], [8.151, 1.279, 11.242], [7.156, 7.091, 13.788], [0.547, 8.337, 12.307], [1.268, 5.575, 16.18], [8.309, 4.772, 11.377], [2.565, 1.328, 17.15], [3.032, 6.95, 15.93]]}, "run_times": ["melt and quench of 2 cells with the learned potential PET-MAD, 64 runs (156 atoms): 2,606 to 5,207 s each on 4 vCPUs (AMD EPYC, Intel Xeon).", "r²SCAN relaxation, 128 runs (156 atoms): 310 to 4,120 s each on 16 vCPUs (AMD EPYC, Intel Xeon).", "HSE06 single point, 4 runs (156 atoms): 414 to 1,351 s each on 16 vCPUs (AMD EPYC)."]}